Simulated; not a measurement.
{"formula": "Cs2PuO2Br4", "space_group": "C2/m", "property": "band gap", "method": {"name": "HSE06, without phonons or spin–orbit coupling", "program": "dft", "known_error": "We have no test on such magnets, and in our tests on four magnetic dioxides of actinides HSE06 missed the measured gap by 0.3 eV on average."}, "notes": ["The least direct gap is taken within one spin.", "Spin–orbit coupling, which is left out, splits a partly filled f shell, and may change this gap markedly.", "Coordinates of k are in the reciprocal axes of the conventional cell.", "The remaining notes are on the crystal's structure and ground state.", "A partly filled 5f shell has several states in r²SCAN, and a calculation can end in one that is up to 0.1 eV per atom above the lowest, with another gap and another ranking of the magnetic orders.", "r²SCAN puts the filled 5f levels of plutonium too high and the empty ones too low, so the real gap may be much wider than r²SCAN's, as it was by 1.5 to 2 eV in our tests of three dioxides.", "r²SCAN+rVV10 can choose the wrong magnetic order, or give one to a crystal that really has none."], "caution": "The crystal's structure or ground state is in some doubt; see the notes after the results.", "structure": {"cell": {"a": 12.137, "b": 8.003, "c": 6.033, "beta": 101.19}, "sites": [["Cs", "4i", 0.3352, 0, 0.6805], ["Pu", "2a", 0, 0, 0], ["O", "4i", 0.1125, 0, 0.2288], ["Br", "8j", 0.103, 0.2548, 0.7906]], "relaxed_in": "r²SCAN+rVV10", "starting_structure": "a calculated one, made by putting other elements into a structure from the Materials Project or the Crystallography Open Database and relaxing it with the learned potential PET-OMat"}, "values": {"band_gap_eV": 1.96, "gap_type": "indirect", "valence_top_at": "zone-boundary point k = (0, 0, 0.5)", "conduction_bottom_at": "zone-boundary point k = (0.5, 0.5, 0)", "least_direct_gap_eV": 2.1, "least_direct_gap_at": "zone-boundary point k = (0, 0, 0.5)", "band_gap_with_spin_orbit_eV": null}, "ground_state": {"method": "r²SCAN+rVV10", "program": "dft", "energy_above_hull_meV_per_atom": 70, "band_gap_eV": 0.92, "band_gap_with_spin_orbit_eV": 0.87, "magnetic_order": "ferromagnetic", "kind_of_order_is_decided_in_this_method": false}, "notes_on_the_results": {"notes": ["Both edges belong to the majority spin.", "HSE06 with spin–orbit coupling isn't set up here for magnets. The change that the coupling makes in r²SCAN+rVV10 would leave a gap of 1.91 eV, but what it does to this partly filled shell there needn't hold in HSE06.", "The remaining notes are on the crystal's structure and ground state.", "The ground state's moments on plutonium are the spins alone, without the orbital moments that spin–orbit coupling brings. The real moments on plutonium, and their order, may be quite different, or they may vanish.", "The magnetic order is undecided, since the lowest states are too close to rank with confidence.", "The gap depends on the order: in r²SCAN+rVV10 and on the same k-points, another state, with opposed spins and no net moment, has a gap that is 0.11 eV wider."]}, "run_times": {"this_property": ["HSE06 single point with band energies, 2 runs (9 atoms, 36 k-points, bands at 5 k-points, spin-polarised): 4.3 to 5.3 min each on 16 vCPUs (Intel Xeon).", "PBEsol+U single point, 3 runs (9 atoms, 9 k-points, spin-polarised): 10 to 37 s each on 4 vCPUs (Intel Xeon), summing to 61 s.", "PBEsol+U search for the lowest filling of the orbitals (9 atoms, 9 k-points, spin-polarised, light settings): 80 s on 4 vCPUs (Intel Xeon).", "Together these used 2.7 vCPU-hours."]}}